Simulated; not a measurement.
{"formula": "K3NdDy2O6", "space_group": "C2/m", "property": "relaxed structure and formation energy", "method": {"name": "r²SCAN", "program": "our DFT code", "known_error": "On compounds of trivalent lanthanides with 4f in the core in our tests, it missed measured volumes by 1.5% and five formation enthalpies by 0.1 eV per atom on average. Its competing phases and elements may have used any of our builds. Put on one zero, their energies agreed within 0.13 meV per atom in nine of ten, but about one magnetic run in fifty ended in another state."}, "notes": ["A learned potential took the relaxation's first steps, and DFT finished it. No distortion of lower symmetry was looked for, except any that an order of spins or orbitals brings, so the crystal may be unstable against one.", "The hull is built from a list of measured and predicted phases of these elements, in the same method. Most of those were relaxed by a learned potential and then loosely by DFT, which in a few left the potential's cell as it was.", "A label such as K1 counts that element's sites, in the structure's order.", "The formation energy is relative to bcc K, double hcp Nd, hcp Dy (taken without spin, though weak 5d moments would lower that metal by about 20 meV per atom in r²SCAN with 4f frozen) and O₂ molecules.", "Our list of phases has no other structure of this formula, so none was compared.", "Nd and Dy are calculated as trivalent, with their 4f electrons held in the core, so those moments and levels are left out. Their PAW files are pslibrary's, regenerated with an added f projector that was set by agreement with VASP.", "Holding 4f in the core leaves false steps in formation energy from one lanthanide to the next. In our tests against measurement, and relative to La₂O₃, the sesquioxides in plain r²SCAN are bound too weakly by 0.4 eV for each Pr, 0.25 for Nd and 0.1 for Sm, and too strongly by up to 0.1 for Tb to Er and 0.2 for Tm. Gd's and Lu's, with 4f in the valence, are 0.15 and 0.2 too weak on that scale. The steps are smaller in alloys. The energy above the hull mostly cancels these steps. A frozen 4f shell overstates the lanthanides' contraction. In our r²SCAN tests against measured cells, insulators' volumes were typically 2% too large with Pr or Nd and 1 to 2% too small with Dy to Tm, against 0.5% too large with Y, La or Lu.", "The gap in r²SCAN is usually too narrow, but the 4f levels that are left out, above all Pr's and Tb's, can really lie inside a wide gap, and make the real one narrower still."], "values": {"formation_energy_eV_per_atom": -2.963, "energy_above_hull_meV_per_atom": 6, "band_gap_eV": 4.32, "gap_is_direct": false, "least_direct_gap_eV": 4.41, "density_g_per_cm3": 5.7, "volume_Å3_per_atom": 16.57, "magnetic_order_without_4f_moments": "none", "dimensions_of_bonding": 3, "is_polar": false, "nearest_neighbours_Å": {"Dy–O": 2.31, "Nd–O": 2.4, "K–O": 2.74}, "neighbours": {"K1": "6 O (2 at 2.75 and 4 at 2.83 Å) [KO₆ octahedron, angles 76 to 104°]", "K2": "6 O (2 at 2.74, 2 at 2.83 and 2 at 2.84 Å) [KO₆ octahedron, angles 76 to 105°]", "Nd": "6 O at 2.40 Å [NdO₆ octahedron, angles 82 to 98°]", "Dy": "6 O at 2.31 Å [DyO₆ octahedron, angles 81 to 97°]", "O1": "2 Dy at 2.31 Å, 1 Nd at 2.40 Å and 3 K (1 at 2.75 and 2 at 2.84 Å)", "O2": "2 Dy at 2.31 Å, 1 Nd at 2.40 Å and 3 K (1 at 2.74 and 2 at 2.83 Å)"}, "shortest_distances_of_other_pairs_Å": {"K–K": 3.49, "Dy–Dy": 3.51, "Nd–Dy": 3.51, "K–Dy": 3.7, "K–Nd": 3.71}, "lowest_mixture_of_other_formulas": [{"formula": "KDyO2", "space_group": "R-3m", "share_of_atoms": 0.667, "formation_energy_eV_per_atom": -3.037, "structure_is_from": "the Materials Project"}, {"formula": "KNdO2", "space_group": "R-3m", "share_of_atoms": 0.333, "formation_energy_eV_per_atom": -2.833, "structure_is_from": "the Materials Project"}], "energy_above_that_mixture_meV_per_atom": 6}, "structure": {"cell": {"a": 6.079, "b": 10.53, "c": 6.534, "beta": 108.06}, "sites": [["K", "2a", 0, 0, 0], ["K", "4g", 0, 0.3318, 0], ["Nd", "2d", 0, 0.5, 0.5], ["Dy", "4h", 0, 0.1666, 0.5], ["O", "4i", 0.2182, 0, 0.6886], ["O", "8j", 0.235, 0.3277, 0.6883]], "relaxed_in": "r²SCAN", "before_relaxation": {"source": "a calculated one from the Alexandria database", "space_group": "C2/m", "cell": {"a": 6.129, "b": 10.617, "c": 6.603, "beta": 108.02}, "sites": [["K", "2a", 0, 0, 0], ["K", "4g", 0, 0.3319, 0], ["Nd", "2d", 0, 0.5, 0.5], ["Dy", "4h", 0, 0.1667, 0.5], ["O", "4i", 0.2189, 0, 0.6873], ["O", "8j", 0.2341, 0.3282, 0.687]]}}, "notes_on_the_results": {"notes": ["Through its 6 O, Nd shares edges with 6 Dy. Through its 6 O, Dy shares edges with 3 Nd and 3 Dy. That count leaves out K.", "No moments survive from a start with parallel spins.", "The band gap is indirect, from Γ to the zone-boundary point k = (0, 1, 0). The least direct gap lies at the zone-boundary point k = (0.5, 0.5, −0.5). Here k is in the reciprocal axes of the conventional cell."]}, "run_times": {"relaxation_and_ground_state": ["The learned potential PET-OMat, first guess at the structure, which DFT may not use (12 atoms): 9 s on 4 vCPUs (AMD EPYC).", "Our DFT code, r²SCAN single point, 2 runs (12 atoms): 16 s (48 k-points, spin-polarised) and 47 s (192 k-points) on 4 vCPUs (Intel Xeon).", "Our DFT code, r²SCAN relaxation (12 atoms, 48 k-points, 6 steps): 28 s on 4 vCPUs (Intel Xeon).", "Our DFT code, r²SCAN single point with band energies (12 atoms, 48 k-points, bands at 118 k-points): 19 s on 16 vCPUs (Intel Xeon).", "Our DFT code, r²SCAN single point with band energies, 2 runs (12 atoms, 48 k-points): 22 s (bands at 27 k-points) and 23 s (bands at 69 k-points) on 4 vCPUs (Intel Xeon).", "Together these used 15 vCPU-minutes."]}}